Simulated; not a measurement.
{"formula": "Nb5RhIr4", "space_group": "P4/mmm", "property": "Bader charges", "method": {"name": "r²SCAN, with Bader's analysis of the density", "program": "our DFT code", "known_error": "In our tests on over 100 crystals, our DFT code's and VASP's mean charges of an element differed by 0.01 e in the median, and by about 0.3 e at most, in perchlorates, where our DFT code's match a calculation with all the electrons."}, "notes": ["Sites are numbered by element in the order of the structure's list, and are given only where an element's atoms differ by 0.05 e or more.", "A Bader charge is not an oxidation state: in a salt it's usually smaller, and in an alloy it also counts how the atoms share the space.", "Our own script averages the atoms' charges, and gives any maximum of the density on a bond between two like atoms of a non-metal or metalloid to those atoms.", "Electrons between the atoms, as in an electride, count as an atom's unless the density has a maximum there.", "The values leave out spin–orbit coupling."], "structure": {"cell": {"a": 2.86, "c": 19.309}, "sites": [["Nb", "1a", 0, 0, 0], ["Nb", "2g", 0, 0, 0.2004], ["Nb", "2g", 0, 0, 0.4002], ["Rh", "1d", 0.5, 0.5, 0.5], ["Ir", "2h", 0.5, 0.5, 0.1], ["Ir", "2h", 0.5, 0.5, 0.301]], "relaxed_in": "r²SCAN", "starting_structure": "a calculated one from the Alexandria database"}, "values": {"mean_charges_e": {"Nb": 1.19, "Rh": -1.04, "Ir": -1.23}, "charges_of_unlike_sites_e": {"Nb1": 1.23, "Nb2": 1.22, "Nb3": 1.14}, "mean_basin_volumes_Å3": {"Nb": 12.9, "Rh": 17.8, "Ir": 19.0}}, "ground_state": {"method": "r²SCAN", "program": "our DFT code", "energy_above_hull_meV_per_atom": 14, "magnetic_order": "none"}, "run_times": {"this_property": ["Our DFT code, r²SCAN single point with Bader charges (10 atoms, 576 k-points): 25 s on 4 vCPUs (AMD EPYC)."]}}